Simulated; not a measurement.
{"material": "amorphous Ti₆₅Hf₂₅Y₁₀ oxide", "family": "amorphous high-κ oxides", "design": {"base": "Ti", "second": "Hf", "second_percent": 25, "third": "Y", "third_percent": 10, "fourth": null, "fourth_percent": 0, "nitrogen": 0}, "nominal_atomic_percent": {"Hf": 8.47, "O": 66.1, "Ti": 22.03, "Y": 3.39}, "method": "One cell of this glass, which learned potentials quenched from the melt and DFT then relaxed. One cell's values scatter about the glass's. Springs kept the hot anions from pairing. So fast a quench leaves more disorder than a real glass has, and the composition may really crystallise or unmix. VASP then calculated the cells in r²SCAN+rVV10 at one k-point, without spin. A learned potential proposes how the ions follow a strain or a field, and directions in which it slides are pinned. That can leave one cell's modulus a fifth too high. The moduli are Voigt's averages, an upper bound. Neighbours are counted within 1.32 times the cation's usual distance to its three nearest anions, and their means are over the cations. The mean bond length averages each kind of bond's median. The formation energy is from the elements' crystals and molecules, with no correction. The electrons' responses are plain r²SCAN's. The spectrum is of independent electrons on a finer mesh, with the empty bands raised by HSE06's shift. Tauc's line is fitted where α is 30,000 to 200,000 per cm, and no gap is given where it ends well below the cells' lowest transitions. The index is at 633 nm, from ε∞ in a finite field, with that spectrum's dispersion.", "check_against_measurements": {"summary": "Against measurements on dense films and bulk glasses of oxides and oxynitrides, this method's mean error, and its root-mean-square error in a change, were: density 1% low and 5% (45 cases); Young's modulus 18% low and 21% (29 cases); index 1% high and 3% (34 cases); dielectric constant κ 3% low and 37% (76 cases); Tauc gap 13% low and 23% (31 cases, and 1 with no value). Over amorphous materials of all sorts, they were 1% high and 2% for 50 bond lengths, and 1% high and 13% for 53 coordination numbers. No formation energy or thermal conductivity was compared.", "properties": {"density": {"bar": "met", "least_change_taken_as_resolved": "12%"}, "Young's modulus": {"bar": "missed, with an error in a change of 21% (23% among films), against a bar of 11% and 64% for predicting no change", "least_change_taken_as_resolved": "26%"}, "refractive index": {"bar": "missed, with an error in a change of 4.1% among films, against a bar of 3.5% and 19% for predicting no change", "least_change_taken_as_resolved": "7%"}, "dielectric constant κ": {"bar": "missed, with an error in a change of 37% (45% among films), against a bar of 15% and 90% for predicting no change", "least_change_taken_as_resolved": "57%"}, "Tauc gap": {"bar": "missed, with an error in a change of 23%, against a bar of 9% and 39% for predicting no change", "least_change_taken_as_resolved": "26%"}, "mean bond length": {"bar": "missed, with an error in a change of 2.7% among films, against a bar of 2% and 22% for predicting no change", "least_change_taken_as_resolved": "4%"}, "mean coordination number": {"bar": "missed, with an error in a change of 13% (15% among films), against a bar of 10% and 69% for predicting no change", "least_change_taken_as_resolved": "17%"}}}, "atoms_in_the_cell": {"Hf": 9, "O": 65, "Ti": 22, "Y": 2}, "density_g_per_cm3": 5.483, "youngs_modulus_gpa": 127.05, "mean_coordination": 5.97, "mean_bond_length_angstrom": 2.022, "formation_energy_ev_per_atom": -3.445, "bulk_modulus_gpa": 116.169, "shear_modulus_gpa": 48.208, "failures": [], "structure_from_the_learned_potential": {"cubic_cell_side_angstrom": 10.537, "positions_angstrom": {"Hf": [[2.023, 10.306, 4.006], [7.463, 8.736, 6.934], [10.511, 8.133, 8.231], [4.603, 0.23, 6.189], [3.429, 2.615, 8.462], [7.512, 10.108, 3.654], [1.326, 3.054, 3.844], [6.944, 5.793, 4.477], [4.332, 4.085, 5.682]], "O": [[0.862, 1.302, 4.803], [3.673, 6.301, 5.571], [0.67, 4.01, 5.604], [1.477, 1.484, 2.34], [1.946, 8.76, 7.893], [8.546, 10.201, 1.758], [5.802, 10.249, 4.683], [1.82, 0.028, 9.979], [10.282, 8.872, 10.341], [1.545, 1.951, 7.699], [9.497, 6.568, 9.25], [2.496, 2.585, 10.441], [6.288, 6.838, 2.934], [7.611, 4.951, 9.464], [5.911, 5.188, 6.344], [6.337, 1.441, 2.817], [8.571, 8.381, 3.802], [7.682, 4.675, 2.497], [5.863, 9.374, 2.312], [1.634, 4.443, 2.174], [6.125, 10.155, 7.498], [1.219, 6.593, 7.066], [8.491, 7.466, 0.715], [9.479, 2.002, 6.464], [7.242, 2.985, 0.63], [0.367, 9.287, 5.123], [8.463, 8.731, 8.692], [9.56, 4.757, 7.322], [5.109, 3.402, 9.207], [3.758, 0.594, 8.328], [1.312, 7.023, 9.618], [6.578, 7.472, 5.612], [0.919, 4.317, 8.973], [3.077, 10.042, 2.208], [7.577, 0.405, 9.903], [5.089, 3.907, 1.497], [3.983, 6.798, 1.794], [10.009, 6.652, 2.406], [1.569, 7.431, 1.511], [9.884, 1.632, 0.749], [5.846, 4.022, 4.17], [9.271, 2.806, 8.93], [8.287, 10.101, 5.717], [3.813, 6.62, 8.277], [0.394, 9.674, 2.675], [6.451, 7.272, 8.148], [4.451, 0.942, 0.834], [4.062, 8.585, 10.482], [8.908, 5.454, 4.589], [6.637, 8.586, 10.495], [9.348, 7.434, 6.611], [3.728, 0.97, 4.156], [10.137, 4.852, 0.577], [2.9, 5.285, 10.326], [10.503, 10.238, 7.571], [3.037, 4.054, 4.205], [4.354, 8.568, 6.572], [10.018, 3.268, 3.076], [2.612, 10.231, 6.096], [9.013, 0.934, 3.852], [2.713, 8.38, 4.3], [0.716, 6.667, 4.541], [3.064, 4.274, 7.365], [5.973, 6.199, 0.153], [4.504, 2.28, 6.556]], "Ti": [[5.618, 7.603, 1.495], [10.187, 5.904, 5.881], [6.372, 3.253, 2.51], [1.818, 0.038, 8.104], [9.459, 4.685, 9.185], [9.956, 0.333, 5.816], [2.661, 8.101, 6.14], [10.419, 7.12, 0.554], [10.298, 8.165, 3.683], [8.455, 9.325, 0.121], [7.467, 6.9, 9.665], [5.997, 4.292, 10.438], [2.923, 7.273, 0.266], [2.249, 5.716, 8.361], [0.102, 3.107, 7.144], [5.104, 6.804, 6.898], [1.613, 4.145, 0.367], [4.784, 0.277, 2.729], [8.451, 1.935, 10.281], [10.058, 0.796, 2.383], [2.589, 0.795, 0.868], [9.456, 4.863, 2.475]], "Y": [[2.655, 6.232, 3.429], [5.394, 10.197, 9.651]]}}, "structure_relaxed_by_dft": {"cubic_cell_side_angstrom": 10.55, "positions_angstrom": {"Hf": [[2.012, 10.313, 4.03], [7.497, 8.75, 6.911], [10.52, 8.146, 8.24], [4.612, 0.224, 6.206], [3.446, 2.608, 8.46], [7.523, 10.152, 3.657], [1.316, 3.051, 3.848], [6.919, 5.79, 4.481], [4.34, 4.084, 5.691]], "O": [[0.92, 1.324, 4.884], [3.729, 6.287, 5.556], [0.648, 4.025, 5.618], [1.441, 1.445, 2.379], [1.948, 8.77, 7.934], [8.538, 10.173, 1.735], [5.802, 10.261, 4.671], [1.834, 0.05, 10.0], [10.289, 8.875, 10.353], [1.544, 1.962, 7.749], [9.5, 6.584, 9.222], [2.511, 2.591, 10.449], [6.263, 6.827, 2.939], [7.639, 4.952, 9.53], [5.929, 5.193, 6.356], [6.37, 1.421, 2.822], [8.542, 8.401, 3.806], [7.645, 4.681, 2.539], [5.883, 9.372, 2.32], [1.719, 4.419, 2.153], [6.146, 10.156, 7.498], [1.222, 6.614, 7.062], [8.504, 7.449, 0.678], [9.485, 2.015, 6.479], [7.267, 3.002, 0.659], [0.35, 9.325, 5.115], [8.475, 8.77, 8.693], [9.593, 4.777, 7.343], [5.12, 3.399, 9.239], [3.767, 0.581, 8.325], [1.309, 7.015, 9.621], [6.584, 7.48, 5.61], [0.927, 4.334, 8.991], [3.087, 10.055, 2.232], [7.569, 0.413, 9.917], [5.082, 3.882, 1.505], [3.977, 6.811, 1.794], [10.016, 6.698, 2.402], [1.576, 7.395, 1.5], [9.884, 1.647, 0.738], [5.826, 4.003, 4.182], [9.284, 2.833, 8.951], [8.293, 10.15, 5.699], [3.788, 6.679, 8.225], [0.419, 9.601, 2.661], [6.477, 7.288, 8.143], [4.452, 0.931, 0.84], [4.068, 8.587, 10.49], [8.893, 5.524, 4.599], [6.645, 8.586, 10.504], [9.367, 7.474, 6.609], [3.731, 0.945, 4.196], [10.178, 4.919, 0.585], [2.947, 5.301, 10.292], [10.526, 10.247, 7.564], [3.001, 4.059, 4.255], [4.382, 8.589, 6.557], [10.05, 3.415, 3.125], [2.609, 10.231, 6.134], [9.124, 0.914, 3.807], [2.691, 8.382, 4.348], [0.711, 6.663, 4.55], [3.077, 4.278, 7.386], [5.96, 6.201, 0.154], [4.497, 2.278, 6.578]], "Ti": [[5.61, 7.614, 1.499], [10.196, 5.899, 5.887], [6.37, 3.236, 2.532], [1.818, 0.048, 8.109], [9.485, 4.709, 9.221], [9.978, 0.367, 5.81], [2.675, 8.127, 6.193], [10.446, 7.122, 0.544], [10.274, 8.162, 3.724], [8.436, 9.323, 0.064], [7.462, 6.894, 9.669], [6.0, 4.296, 10.477], [2.929, 7.269, 0.257], [2.251, 5.725, 8.351], [0.104, 3.123, 7.16], [5.131, 6.814, 6.878], [1.66, 4.166, 0.362], [4.778, 0.24, 2.756], [8.447, 1.948, 10.284], [10.065, 0.669, 2.296], [2.596, 0.819, 0.876], [9.418, 4.933, 2.475]], "Y": [[2.649, 6.24, 3.445], [5.39, 10.197, 9.652]]}}, "run_times": ["melt and quench on the learned potential PET-MAD-S 1.6, 6 runs (98 to 103 atoms): 6,197 to 7,615 s each on 4 vCPUs (AMD EPYC).", "r²SCAN+rVV10 relaxation in VASP, 6 runs (98 to 103 atoms): 398 to 3,695 s each on 16 vCPUs (AMD EPYC).", "r²SCAN response to a field in VASP, 4 runs (98 to 103 atoms): 988 to 2,377 s each on 16 vCPUs (AMD EPYC, Intel Xeon).", "r²SCAN+rVV10 force constants in VASP, 4 runs (98 to 103 atoms): 814 to 1,060 s each on 16 vCPUs (AMD EPYC, Intel Xeon).", "r²SCAN+rVV10 elastic constants in VASP, 6 runs (98 to 103 atoms): 903 to 3,567 s each on 16 vCPUs (AMD EPYC, Intel Xeon).", "HSE06 levels in VASP, 4 runs (98 to 103 atoms): 226 to 320 s each on 16 vCPUs (AMD EPYC, Intel Xeon).", "r²SCAN optical spectrum in VASP, 4 runs (98 to 103 atoms): 550 to 1,227 s each on 16 vCPUs (AMD EPYC, Intel Xeon)."]}